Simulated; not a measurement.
{"formula": "K2BiAlTe4", "space_group": "I-42m", "property": "Bader charges", "method": {"name": "r²SCAN+rVV10, with Bader's analysis of the density", "program": "our DFT code", "known_error": "In our tests on over 100 crystals, our DFT code's and VASP's mean charges of an element differed by 0.01 e in the median, and by about 0.3 e at most, in perchlorates, where our DFT code's match a calculation with all the electrons."}, "notes": ["A Bader charge is not an oxidation state: in a salt it's usually smaller, and in an alloy it also counts how the atoms share the space.", "Our own script averages the atoms' charges, and gives any maximum of the density on a bond between two like atoms of a non-metal or metalloid to those atoms.", "The values leave out spin–orbit coupling.", "The remaining notes are on the crystal's structure and ground state.", "Without spin–orbit coupling, the gap in r²SCAN+rVV10 of a compound of Pb, Bi or Po can be far wider than the real one, as it is in PbTe and Bi₂Te₃.", "With spin–orbit coupling a gap in r²SCAN+rVV10 is usually too narrow, so it needn't be nearer the real one than the gap without."], "structure": {"cell": {"a": 8.567, "c": 7.511}, "sites": [["K", "4c", 0, 0.5, 0], ["Bi", "2a", 0, 0, 0], ["Al", "2b", 0, 0, 0.5], ["Te", "8i", 0.1752, 0.1752, 0.2873]], "relaxed_in": "r²SCAN+rVV10", "starting_structure": "a calculated one from the Alexandria database"}, "values": {"mean_charges_e": {"K": 0.8, "Bi": 0.74, "Al": 1.96, "Te": -1.08}, "mean_basin_volumes_Å3": {"K": 22.0, "Bi": 30.6, "Al": 8.6, "Te": 48.1}}, "ground_state": {"method": "r²SCAN+rVV10", "program": "our DFT code", "energy_above_hull_meV_per_atom": 60, "magnetic_order": "none"}, "run_times": {"this_property": ["Our DFT code, r²SCAN+rVV10 single point with Bader charges (8 atoms, 144 k-points): 12 s on 4 vCPUs (AMD EPYC)."]}}